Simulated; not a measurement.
{"material": "amorphous Al₆₂Si₃₈ oxynitride with 31% N", "family": "silicate, aluminate and oxynitride glasses", "design": {"Al": 62, "Mg": 0, "Sr": 0, "La": 0, "Y": 0, "Sc": 0, "Ta": 0, "Ti": 0, "nitrogen": 31}, "nominal_atomic_percent": {"Al": 25.17, "Si": 15.43, "O": 40.99, "N": 18.41}, "method": "A learned potential (a NEP fitted to r²SCAN) cooled 16 melts of about 399 atoms from 3673 K at 7 K/ps in LAMMPS. Anions were kept from pairing in the melts, and any percentage of N in the name is of the anions. The densities and neighbours are the potential's, at 300 K, over the 16 that stayed amorphous. The mean coordination counts the anions around a cation, which lie within 2.4 Å of Al and 2.1 Å of Si, or 0.1 Å more for nitrogen. The neighbours are counted in the same way. The rest are means over small cells, which the potential quenched faster. r²SCAN in the DFT code relaxed the atoms without spin, in a cell whose volume the potential had set, and HSE06 was run on the result. A gap lies between a cell's highest filled and lowest empty levels at Γ, so tail and defect states count. The formation energy is from the elements' crystals and O₂ and N₂ molecules, with no correction. The quench is many orders of magnitude faster than any real melt's, and the glass has no hydrogen or pores, so a deposited film may be denser or lighter. This composition may crystallise, unmix or lose nitrogen when it is really melted.", "check_against_measurements": {"summary": "This method's density was compared with 56 measurements on bulk silicate, aluminate and oxynitride glasses, of which 23 were new after the potential's last refit. It was 4% low on average and 11% low at worst, in the only glass with Ta, and a change between two glasses was off by 3.7% (root mean square). Only one glass had Ti, and every one with nitrogen also had Mg, Sr, Sc, Y or La. The number density is the same quantity over the known mean mass, so it has the same errors. No deposited film was compared, and nor was any gap, formation energy or coordination number.", "properties": {"density": {"bar": "met", "least_change_taken_as_resolved": "8%"}, "number density": {"bar": "met", "least_change_taken_as_resolved": "8%"}}}, "density_g_per_cm3": {"mean": 2.846, "standard_error": 0.009}, "atoms_per_nm3": {"mean": 84.599, "standard_error": 0.259}, "mean_coordination": {"mean": 4.188, "standard_error": 0.006}, "formation_energy_ev_per_atom": {"mean": -2.394, "standard_error": 0.005}, "r2scan_gap_ev": {"mean": 3.232, "standard_error": 0.116}, "hse06_gap_ev": {"mean": 4.131, "standard_error": 0.119}, "each_glass_density_g_per_cm3": [2.805, 2.844, 2.871, 2.814, 2.872, 2.846, 2.885, 2.765, 2.805, 2.877, 2.832, 2.867, 2.892, 2.847, 2.845, 2.873], "neighbours": {"Al": {"O": {"number": 3.037, "distance_angstrom": 1.836}, "N": {"number": 1.263, "distance_angstrom": 1.897}}, "Si": {"O": {"number": 2.135, "distance_angstrom": 1.656}, "N": {"number": 1.87, "distance_angstrom": 1.725}}}, "small_cells": {"asked": 6, "relaxed": 6, "with_hse06": 6, "whose_relaxation_ended_early": 0, "with_crystalline_order": 0}, "run_times": ["a learned potential's quench at 7 K/ps in LAMMPS, 4 melts to a run, 4 runs (399 atoms): 3,775 to 6,707 s each on 4 vCPUs (AMD EPYC).", "a learned potential's quench of 6 small cells in LAMMPS (81 atoms): 365 s on 4 vCPUs (AMD EPYC).", "r²SCAN relaxation, 6 runs (79 to 81 atoms): 22 to 42 s each on 16 vCPUs (Intel Xeon).", "r²SCAN single point, 6 runs (79 to 81 atoms): 8 to 13 s each on 16 vCPUs (Intel Xeon).", "HSE06 single point, 6 runs (79 to 81 atoms): 20 to 28 s each on 16 vCPUs (Intel Xeon)."]}